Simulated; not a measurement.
{"formula": "CaIr2O6", "space_group": "P-31m", "property": "phonon spectrum", "method": {"name": "harmonic phonons by finite displacements in r²SCAN", "program": "The DFT code for the forces and phonopy 4.13 for the interpolation, with our own scripts for the force constants and sums", "known_error": "In our tests of r²SCAN on magnetic insulators, mostly with a U, the highest optical frequency at Γ, without any longitudinal shift, was typically 1% from the measured one and at worst 35% (17 crystals), and the entropy, which lacks the spins' part, up to 22% too low (4)."}, "notes": ["The force constants are from frozen waves at 6 distinct wavevectors, on a superlattice that is at least 9 Å across. One 10.5 Å across wasn't run, since it might have passed our limits on one calculation's memory, time or number of runs.", "Its magnetic state has less symmetry than its space group, as has any distortion that comes with it, which can split modes, and where it makes two kinds of one named point, the softer is listed.", "The LO–TO splitting is from Born charges and ε∞ found by perturbation theory with PBEsol+U, on the crystal as relaxed in PBEsol+U, with a U of 2.5 eV on Ir, so the longitudinal modes and the highest frequency are less sure than the rest.", "On a superlattice under 10 Å across the displacements may be off by 5% or more, since it has few of the long waves on which they rest.", "The sums over the modes are given whether or not the crystal survives to each temperature, and leave out anharmonicity, thermal expansion and the spins' part.", "An instability between the calculated wavevectors could be missed, as could a weak one to a uniform strain.", "The Debye temperature is that of a Debye spectrum with the same mean frequency, and can lie far from the usual one, which rests on the sound waves.", "The dispersion's lines are in the reciprocal axes of the conventional cell, and run from Γ up to the wave that doubles the primitive cell. A point with * is interpolated, which is least sure for the lowest branches, and can make a real mode imaginary. At ζ = 0 the longitudinal modes have their shift for that direction. On a superlattice under 10 Å across, a low mode with * can be off by half or more, as one was in our test of HfVGe. The moments make some equivalent directions unlike. Each line is only one of those, and its indices don't say which.", "The values leave out spin–orbit coupling.", "The remaining notes are on the crystal's structure and ground state.", "The ground state's two gaps alone don't show whether spin–orbit coupling has inverted the bands.", "With spin–orbit coupling a gap in r²SCAN is usually too narrow, unless the bands are inverted, so it needn't be nearer the real one than the gap without.", "The magnetic orders were compared without spin–orbit coupling, which is strong on Ir, and can change which is lowest.", "r²SCAN can choose the wrong magnetic order, or give one to a crystal that really has none."], "caution": "The crystal's structure or ground state is in some doubt; see the notes after the results.", "structure": {"cell": {"a": 5.214, "c": 4.92}, "sites": [["Ca", "1a", 0, 0, 0], ["Ir", "2d", "1/3", "2/3", 0.5], ["O", "6k", 0.3651, 0, 0.2882]], "relaxed_in": "r²SCAN", "starting_structure": "a calculated one, made by putting other elements into a structure from the Materials Project or the Crystallography Open Database and relaxing it with the learned potential PET-OMat"}, "values": {"has_imaginary_modes": false, "highest_frequency_cm-1": 683, "optical_frequencies_at_gamma_cm-1": [160, 175, 191, 196, 237, 247, 264, 285, 286, 313, 327, 363, 461, 490, 513, 516, 521, 555, 563, 594, 596, 610, 613, 683], "frequencies_at_zone_boundary_cm-1": {"A": [59, 60, 80, 161, 173, 175, 225, 242, 252, 264, 272, 274, 329, 343, 347, 447, 492, 516, 527, 552, 563, 573, 583, 607, 614, 654, 667], "L": [61, 70, 106, 151, 160, 177, 180, 218, 230, 260, 266, 294, 310, 343, 359, 473, 497, 530, 535, 556, 576, 582, 592, 594, 601, 642, 650], "M": [63, 91, 97, 148, 153, 180, 196, 202, 233, 263, 266, 286, 331, 333, 356, 473, 507, 522, 523, 556, 569, 580, 588, 601, 624, 639, 654]}, "dispersion_cm-1": {"(ζ, 0, 0)": {"ζ = 0": [0, 0, 0, 160, 176, 191, 200, 237, 247, 264, 285, 286, 318, 328, 363, 461, 490, 513, 518, 527, 556, 566, 596, 610, 611, 618, 683], "ζ = 1/4*": [40, 47, 95, 139, 175, 182, 188, 227, 234, 265, 278, 286, 324, 331, 360, 471, 498, 518, 523, 544, 562, 570, 593, 605, 610, 628, 671], "ζ = 1/2": [63, 91, 97, 148, 153, 180, 196, 202, 233, 263, 266, 286, 331, 333, 356, 473, 507, 522, 523, 556, 569, 580, 588, 601, 624, 639, 654]}, "(ζ, ζ, 0)": {"ζ = 0": [0, 0, 0, 160, 175, 193, 198, 237, 247, 264, 285, 286, 315, 330, 363, 461, 490, 513, 516, 531, 556, 575, 596, 603, 610, 617, 683], "ζ = 1/3*": [82, 85, 100, 136, 137, 200, 202, 205, 208, 260, 282, 283, 322, 325, 364, 460, 502, 517, 538, 570, 571, 578, 591, 612, 628, 642, 643], "ζ = 1/2": [63, 91, 97, 148, 153, 180, 196, 202, 233, 263, 266, 286, 331, 333, 356, 473, 507, 522, 523, 556, 569, 580, 588, 601, 624, 639, 654]}, "(0, 0, ζ)": {"ζ = 0": [0, 0, 0, 160, 191, 193, 206, 237, 247, 278, 285, 286, 314, 327, 363, 461, 490, 513, 521, 536, 563, 573, 596, 610, 613, 619, 683], "ζ = 1/4*": [40, 41, 57, 161, 182, 185, 225, 233, 245, 273, 277, 277, 323, 336, 356, 454, 491, 514, 524, 543, 563, 573, 590, 608, 614, 633, 679], "ζ = 1/2": [59, 60, 80, 161, 173, 175, 225, 242, 252, 264, 272, 274, 329, 343, 347, 447, 492, 516, 527, 552, 563, 573, 583, 607, 614, 654, 667]}}, "density_of_states": {"bin_width_cm-1": 40, "percent_of_modes": [1, 6, 4, 5, 9, 8, 8, 5, 7, 2, 0, 4, 6, 7, 13, 10, 4, 0]}, "mean_frequency_cm-1": 371, "mean_frequency_by_element_cm-1": {"Ca": 196, "Ir": 192, "O": 459}, "debye_temperature_of_the_mean_frequency_K": 711, "widest_gap_cm-1": 70, "branch_groups": [{"branches": 15, "range_cm-1": [0, 377], "kinetic_energy_percent": {"O": 44, "Ir": 36, "Ca": 20}}, {"branches": 1, "range_cm-1": [447, 474], "kinetic_energy_percent": {"O": 95}}, {"branches": 11, "range_cm-1": [481, 683], "kinetic_energy_percent": {"O": 95}}], "zero_point_energy_meV_per_atom": 68.9, "vibrational_free_energy_meV_per_atom": {"50 K": 69, "100 K": 67, "200 K": 58, "298 K": 42, "600 K": -42, "1000 K": -209}, "vibrational_entropy_J_per_K_mol_atoms": {"50 K": 1.5, "100 K": 4.9, "200 K": 12.3, "298 K": 18.9, "600 K": 33.7, "1000 K": 45.9}, "isochoric_heat_capacity_J_per_K_mol_atoms": {"50 K": 2.8, "100 K": 7.3, "200 K": 14.5, "298 K": 18.7, "600 K": 23.0, "1000 K": 24.2}, "isochoric_specific_heat_at_298_K_J_per_g_K": 0.323, "mean_on_site_force_constant_N_per_m": {"Ca": 97, "Ir": 653, "O": 223}, "rms_displacement_along_one_axis_at_298_K_Å": {"Ca": 0.086, "Ir": 0.069, "O": 0.089}, "rms_displacement_along_one_axis_at_0_K_Å": {"Ca": 0.048, "Ir": 0.028, "O": 0.055}, "rms_displacement_by_axis_at_298_K_Å": {"Ca": {"c": 0.08, "perpendicular to c": 0.089}, "Ir": {"c": 0.08, "perpendicular to c": 0.062}, "O": {"c": 0.097, "perpendicular to c": 0.084}}}, "ground_state": {"method": "r²SCAN", "program": "dft", "energy_above_hull_meV_per_atom": 15, "magnetic_order": "antiferromagnetic", "kind_of_order_is_decided_in_this_method": false}, "notes_on_the_results": {"notes": ["The optical frequencies at Γ are without the shift of the longitudinal modes, which takes none above the highest.", "The zone's boundary is listed only where a wave doubles the cell. The softest mode there has 82% of its kinetic energy on Ir and 18% on O, and moves the atoms mostly perpendicular to c.", "The forces are those of its calculated antiferromagnetic order at 0 K.", "The remaining notes are on the crystal's structure and ground state.", "Another structure of this formula, one built by analogy with a form of CaTa₂O₆, in space group Pnma, lies 11 meV per atom below the crystal.", "The magnetic order is undecided, since the states that were compared may fill their orbitals differently.", "In its magnetic order, a distortion strains the crystal by up to 1.4% and shifts atoms by up to 0.02 Å, which is averaged out in the structure that is given.", "Without a U, the gap in r²SCAN of a compound with moments on an open d shell can be several times too narrow.", "By the formula's charges, its Ir has four 5d electrons, and in an octahedron spin–orbit coupling usually leaves such an ion with no moment (J = 0). So the real crystal may well have no moments on Ir, and no order of them. In our tests K₂OsBr₆ and Ba₂YIrO₆ kept their moments even with the coupling, though both are really non-magnetic (Warzanowski et al., doi:10.1103/PhysRevB.108.125120, 2023; and Hammerath et al., arXiv:1707.06027, 2017)."]}, "run_times": {"this_property": ["r²SCAN single point, 74 runs (spin-polarised): from 35 s (18 atoms, 252 k-points) to 2.3 min (36 atoms, 126 k-points) on 16 vCPUs, summing to 92 min.", "PBEsol+U single point, 4 runs (18 atoms, spin-polarised): from 7 s (24 k-points, light settings) to 11 s (45 k-points) on 4 vCPUs (AMD EPYC), summing to 37 s.", "PBEsol+U single point, 2 runs (18 atoms, spin-polarised): 8 s (160 k-points) and 9 s (192 k-points) on 16 vCPUs (AMD EPYC).", "PBEsol+U search for the lowest filling of the orbitals, 2 runs (18 atoms, 12 k-points, spin-polarised, light settings): 4 to 5 s each on 4 vCPUs (AMD EPYC).", "PBEsol+U relaxation (18 atoms, 90 k-points, spin-polarised, 8 steps): 16 s on 16 vCPUs (AMD EPYC).", "PBEsol+U single point with band energies, 2 runs (18 atoms, 160 k-points, spin-polarised): 22 s (bands at 73 k-points) and 23 s (bands at 161 k-points) on 16 vCPUs (AMD EPYC).", "PBEsol+U DFPT permittivity and Born charges with their ground state (18 atoms, 160 k-points, 640-point k-mesh for the field's response in a reduced basis, spin-polarised): 6.5 min on 32 vCPUs (AMD EPYC).", "phonopy, phonon spectrum and thermal properties from given force constants (9 atoms): 6 s on 4 vCPUs (AMD EPYC).", "phonopy, phonon density of states from given force constants (9 atoms): 3 s on 4 vCPUs (AMD EPYC).", "phonopy, phonon dispersion from given force constants (9 atoms): 2 s on 4 vCPUs (AMD EPYC).", "Together these used 28 vCPU-hours."]}}